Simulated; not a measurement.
{"formula": "InRh2Te3", "space_group": "P-3m1", "property": "relaxed structure and formation energy", "method": {"name": "r²SCAN", "program": "dft", "known_error": "On compounds other than oxides and halides in our tests, it missed measured formation enthalpies by 0.06 eV per atom and volumes by 1.6% on average. Its competing phases and elements may have used any of our builds. Put on one zero, their energies agreed within 0.13 meV per atom in nine of ten, but about one magnetic run in fifty ended in another state."}, "notes": ["A learned potential took the relaxation's first steps, and DFT finished it. No distortion of lower symmetry was looked for, except any that an order of spins or orbitals brings, so the crystal may be unstable against one.", "The values with spin–orbit coupling rest on a further run, with no atom moved. All the others leave it out.", "The hull is built from a list of measured and predicted phases of these elements, in the same method. Most of those were relaxed by a learned potential and then loosely by DFT, which in a few left the potential's cell as it was.", "In our tests the cohesive energies of 22 transition metals missed by 0.4 eV per atom on average, and a compound carries its elements' errors in proportion.", "The states at the Fermi level are averaged over about 0.1 eV.", "A label such as Rh1 counts that element's sites, in the structure's order.", "Our list of phases has no other structure of this formula, so none was compared."], "values": {"formation_energy_eV_per_atom": -0.396, "energy_above_hull_meV_per_atom": 89, "cohesive_energy_eV_per_atom": 3.74, "band_gap_eV": 0.0, "states_at_fermi_level_per_eV_per_atom": 0.64, "unenhanced_sommerfeld_coefficient_mJ_per_K2_per_mol_of_atoms": 1.5, "density_g_per_cm3": 8.14, "volume_Å3_per_atom": 23.92, "magnetic_order": "none", "formation_energy_with_spin_orbit_eV_per_atom": -0.394, "band_gap_with_spin_orbit_eV": 0.0, "states_at_fermi_level_with_spin_orbit_per_eV_per_atom": 0.62, "dimensions_of_bonding": 3, "is_polar": false, "nearest_neighbours_Å": {"Rh–Te": 2.61, "In–Rh": 2.75}, "neighbours": {"In": "3 Rh at 2.75 Å and 3 Te at 3.34 Å [3 more Te at 3.72 Å]", "Rh1": "6 Te at 2.69 Å [RhTe₆ octahedron, angles 85 to 95°]", "Rh2": "4 Te at 2.61 Å and 2 In at 2.75 Å", "Te": "3 Rh (2 at 2.61 and 1 at 2.69 Å) and 1 In at 3.34 Å"}, "shortest_distances_of_other_pairs_Å": {"Rh–Rh": 3.86}, "lowest_mixture_of_other_formulas": [{"formula": "InRh3Te5", "space_group": "P2/m", "share_of_atoms": 0.857, "formation_energy_eV_per_atom": -0.482, "structure_is_by_analogy": true}, {"formula": "RhIn", "space_group": "Pm-3m", "share_of_atoms": 0.095, "formation_energy_eV_per_atom": -0.515, "structure_is_from": "the Materials Project"}, {"formula": "InTe", "space_group": "P6_3/mmc", "share_of_atoms": 0.048, "formation_energy_eV_per_atom": -0.48, "structure_is_by_analogy": true}], "energy_above_that_mixture_meV_per_atom": 89}, "structure": {"cell": {"a": 7.716, "c": 5.567}, "sites": [["In", "2d", "1/3", "2/3", 0.2911], ["Rh", "1a", 0, 0, 0], ["Rh", "3e", 0.5, 0, 0], ["Te", "6i", 0.1712, 0.8288, 0.7472]], "relaxed_in": "r²SCAN", "before_relaxation": {"source": "a calculated one from the Alexandria database", "space_group": "P-3m1", "cell": {"a": 7.722, "c": 5.609}, "sites": [["In", "2d", "1/3", "2/3", 0.2953], ["Rh", "1a", 0, 0, 0], ["Rh", "3e", 0.5, 0, 0], ["Te", "6i", 0.1708, 0.8292, 0.7438]]}}, "notes_on_the_results": {"notes": ["Through its 3 Te, In shares edges with 3 Rh, and corners with 3 Rh. Through its 6 Te, Rh1 shares edges with 6 Rh, and corners with 6 In. Through its 4 Te, Rh2 shares edges with 2 In and 2 Rh, and corners with 4 Rh (Rh–Te–Rh 95°).", "The formation energy is relative to tetragonal In, fcc Rh and trigonal Te.", "No lower state came from starting with parallel or opposed spins."]}, "run_times": {"relaxation_and_ground_state": ["The learned potential PET-MAD, first guess at the structure, which DFT may not use (12 atoms): 11 s on 4 vCPUs (Intel Xeon).", "r²SCAN single point, 6 runs (12 atoms): from 18 s (144 k-points, light settings) to 48 s (144 k-points, spin-polarised, light settings) on 4 vCPUs (Intel Xeon), summing to 3.2 min.", "r²SCAN single point, 4 runs (spin-polarised, light settings): from 8 s (24 atoms, 72 k-points) to 10 s (12 atoms, 144 k-points) on 16 vCPUs (AMD EPYC), summing to 37 s.", "r²SCAN relaxation, 2 runs (12 atoms): 9 s (175 k-points, 7 steps) and 9 s (432 k-points, 4 steps) on 16 vCPUs (AMD EPYC).", "r²SCAN single point with band energies (12 atoms, 175 k-points, bands at 118 k-points): 27 s on 16 vCPUs (Intel Xeon).", "r²SCAN single point with density of states (12 atoms, 72 k-points, 576-point k-mesh for the density of states): 10 s on 16 vCPUs (AMD EPYC).", "r²SCAN+SOC single point with density of states (12 atoms, 72 k-points, 576-point k-mesh for the density of states): 41 s on 16 vCPUs (Intel Xeon).", "Together these used 49 vCPU-minutes."]}}